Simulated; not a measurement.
{"formula": "BaZn2(PO4)2", "space_group": "P2_1/c", "property": "point defect", "of": {"defect": "interstitial H"}, "method": {"name": "HSE06 supercell at one k-point, with the atoms held where r²SCAN left them after a search in PBEsol, and corrected for its size", "program": "VASP 6.6.1, with our DFT code for the band gap and the permittivities, and pydefect 0.10.1 for the correction", "known_error": "Hydrogen's levels were 0.09 eV from measured ones on average in eight semiconductors, though in wide gaps it came out deep where a shallow state is also seen."}, "notes": ["Charges from +1 to −1 were calculated, in a supercell of 104 atoms whose images lie 12.4 Å apart. There, at one mean-value k-point, away from Γ, VASP relaxed eleven defect structures with PBEsol, and then, with r²SCAN, the best at each charge that the defect held. A relaxation stops, often at its first step in the second functional, once it is predicted to gain under 4 meV more in the first or 8 meV in the second, and that gain is counted. One that runs out of steps may have up to 50 meV left. The size correction (after Kumagai and Oba) uses a static permittivity of 6.7 to 7.2 by axis.", "Only its likeliest places were calculated, so a lower one may have been missed. Only the nearest neighbours are listed, so longer bonds may be left out.", "The remaining notes are on the crystal's structure and ground state.", "The gap in r²SCAN is typically 20 to 30% too narrow, by our tests."], "caution": "Some of these results are doubtful; see the notes after them.", "values": {"host_band_gap_eV": 6.11, "stable_charges": [1, -1], "transition_levels": [{"charges": "+1/-1", "above_valence_band_eV": 4.26, "below_conduction_band_eV": 1.85}]}, "structure": {"cell": {"a": 8.594, "b": 9.773, "c": 9.141, "beta": 91.41}, "sites": [["Ba", "4e", 0.2466, 0.0843, 0.1041], ["Zn", "4e", 0.085, 0.6814, 0.0586], ["Zn", "4e", 0.4271, 0.0745, 0.7102], ["P", "4e", 0.0578, 0.0888, 0.742], ["P", "4e", 0.4528, 0.7029, 0.0734], ["O", "4e", 0.0058, 0.0513, 0.3076], ["O", "4e", 0.045, 0.6328, 0.6294], ["O", "4e", 0.0521, 0.1921, 0.6159], ["O", "4e", 0.226, 0.0799, 0.8042], ["O", "4e", 0.297, 0.6528, 0.0096], ["O", "4e", 0.4216, 0.1933, 0.5443], ["O", "4e", 0.4446, 0.6462, 0.6237], ["O", "4e", 0.4947, 0.1111, 0.2962]], "relaxed_in": "r²SCAN", "starting_structure": "a measured one from the Crystallography Open Database"}, "ground_state": {"method": "r²SCAN", "program": "our DFT code", "energy_above_hull_meV_per_atom": 0, "magnetic_order": "none"}, "notes_on_the_results": {"notes": ["VASP then ran HSE06 on three of the defect's structures and on the perfect cell, with the atoms held. Those are the states that were stable in r²SCAN or might become so, and the hybrid hasn't tested any other charge. The valence-band top is the perfect cell's highest level, moved by r²SCAN's step from its k-point to the true top, and the gap of 6.1 eV is HSE06's by our DFT code.", "As the Fermi level rises through the gap, the defect's charge goes from +1 to −1. (+1/−1) lies 4.26 eV above the valence-band top and 1.85 eV below the conduction-band bottom. It takes more than one electron at once (negative U), and there the charge 0 lies 0.86 eV higher.", "Counting from the valence-band top, the study from r²SCAN's energies, in the same gap, has (+1/−1) at 4.12 eV.", "At a charge of +1, it has 1 O at 0.99 Å. At a charge of −1, it has 1 Zn at 1.67 Å, and one O atom has moved 1.0 Å away from it.", "HSE06 often makes so wide a gap too narrow, by a few tenths of an eV or, in the widest, by over 2 eV, so levels may lie further from one edge or both than is given, and one just inside the true gap may be missed."]}, "run_times": {"this_property": ["Our DFT code, r²SCAN single point (52 atoms, 16 k-points): 14 s on 16 vCPUs (AMD EPYC).", "Our DFT code, HSE06 single point (52 atoms, 8 k-points): 2.9 min on 32 vCPUs (AMD EPYC).", "Our DFT code, r²SCAN single point with band energies (52 atoms, 36 k-points, bands at 4 k-points): 22 s on 16 vCPUs (AMD EPYC).", "Our DFT code, r²SCAN DFPT Γ-point phonons, permittivity and Born charges with their ground state (52 atoms, 16 k-points, further k-points of its own for the field's response): 4.6 min on 16 vCPUs (AMD EPYC).", "pydefect, finite-size charge corrections, 13 runs: 2 to 3 s each on 4 vCPUs (AMD EPYC), summing to 30 s.", "Its runs, timed or not, include those on the perfect crystal, and the semilocal search for the defect's structures."]}}